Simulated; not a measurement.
{"formula": "PbFe3(P2O7)2", "space_group": "P2_1/c", "property": "dielectric response", "method": {"name": "r²SCAN+U (U = 2.5 eV on Fe) finite displacements for the vibrations and the Born charges, by forces and Berry phases, and HSE06 perturbation theory for the electronic permittivity, at 0 K, in its magnetic order", "program": "dft", "known_error": "In our tests of this method on magnetic insulators in which HSE06 gave a value, most of them with a U, the electronic permittivity was typically 5% from the measured one (12 crystals, whose mean errors reached 10%), and the static one typically 7% (15, many measured at room temperature, whose mean errors reached 21%)."}, "notes": ["Perturbation theory here doesn't take r²SCAN with spin, so the electronic permittivity is HSE06's, on the same structure.", "The indices and the reflectance, at normal incidence, hold well below the gap and above the vibrations, and the polarisability is by Clausius and Mossotti's relation. A single permittivity is a mean over directions, and the single index and the reflectance follow from the mean electronic permittivity. The principal indices are listed lowest first, and the birefringence is their spread.", "Tensors have x along a and y in the plane of a and b, and a Born tensor is that of the atom at its site's listed position, with a row for each direction of the field. An element's sites are numbered in the structure's order.", "The listed frequencies are harmonic, at Γ and transverse, with each degenerate set given once. Stability away from Γ wasn't calculated.", "The values leave out spin–orbit coupling.", "The remaining notes are on the crystal's structure and ground state.", "In our tests on oxides, the gap in r²SCAN with a U missed measured ones by 0.5 eV on average, and was about as often too wide as too narrow.", "With spin–orbit coupling a gap in r²SCAN+U is usually too narrow, so it needn't be nearer the real one than the gap without.", "r²SCAN+U can choose the wrong magnetic order, or give one to a crystal that really has none."], "caution": "The crystal's structure or ground state is in some doubt; see the notes after the results.", "values": {"static_permittivity": 12.2, "electronic_permittivity": 3.12, "ionic_permittivity": 9.05, "refractive_index": 1.77, "principal_refractive_indices": [1.755, 1.758, 1.786], "birefringence": 0.031, "reflectance_below_the_gap": 0.077, "electronic_polarisability_Å3_per_formula_unit": 26.0, "static_permittivity_tensor": [[11.6, 0, 1.6], [0, 12.1, 0], [1.6, 0, 12.9]], "electronic_permittivity_tensor": [[3.12, 0, -0.05], [0, 3.08, 0], [-0.05, 0, 3.16]], "born_charges_e": [{"site": "Pb", "mean": 3.36, "tensor": [[3.56, 0.09, -0.23], [-0.12, 3.21, -0.18], [-0.06, -0.06, 3.32]]}, {"site": "Fe1", "mean": 2.36, "tensor": [[2.59, 0.1, -0.17], [0.31, 2.21, -0.15], [-0.21, 0.12, 2.29]]}, {"site": "Fe2", "mean": 2.47, "tensor": [[2.55, 0.15, 0.25], [0.1, 2.37, 0.11], [0.18, 0.29, 2.51]]}, {"site": "P1", "mean": 3.65, "tensor": [[3.55, -0.37, -0.31], [0.38, 3.47, -0.28], [-0.23, 0.02, 3.93]]}, {"site": "P2", "mean": 3.77, "tensor": [[3.4, -0.27, 0.08], [0.39, 3.92, -0.15], [-0.26, -0.23, 4.0]]}, {"site": "O1", "mean": -1.8, "tensor": [[-2.24, 0.46, -0.16], [0.45, -1.18, 0.18], [-0.11, 0.24, -1.98]]}, {"site": "O2", "mean": -1.77, "tensor": [[-1.43, 0, 0.36], [-0.26, -2.04, 0.75], [0.48, 0.61, -1.85]]}, {"site": "O3", "mean": -1.9, "tensor": [[-2.33, -1.1, 0.05], [-1.08, -2.25, 0.05], [0.08, 0.17, -1.12]]}, {"site": "O4", "mean": -1.9, "tensor": [[-1.77, -0.06, 0.02], [-0.26, -1.42, -0.18], [-0.24, -0.26, -2.5]]}, {"site": "O5", "mean": -1.89, "tensor": [[-1.82, -0.15, -0.13], [-0.09, -2.25, -0.9], [-0.05, -0.77, -1.59]]}, {"site": "O6", "mean": -1.72, "tensor": [[-1.84, 0.36, 0.42], [0.13, -1.78, -0.46], [0.43, -0.39, -1.55]]}, {"site": "O7", "mean": -1.79, "tensor": [[-1.15, -0.16, -0.38], [-0.25, -1.54, -0.12], [-0.15, 0.05, -2.66]]}], "infrared_active_frequencies_cm-1": [42, 42, 56, 58, 73, 85, 108, 119, 120, 124, 133, 136, 144, 152, 169, 174, 176, 184, 189, 205, 205, 207, 217, 226, 230, 236, 243, 247, 257, 270, 272, 281, 295, 352, 370, 371, 386, 388, 393, 445, 459, 467, 484, 510, 513, 523, 524, 543, 549, 561, 563, 591, 609, 723, 731, 923, 923, 991, 993, 1022, 1025, 1049, 1058, 1076, 1088, 1098, 1099, 1143, 1144], "permittivity_that_each_adds": [1.11, 0.44, 0.95, 1.22, 0.0, 0.94, 0.06, 0.0, 0.13, 0.14, 0.0, 0.04, 0.01, 0.15, 0.11, 0.15, 0.0, 0.03, 0.29, 0.16, 0.19, 0.02, 0.0, 0.03, 0.02, 0.22, 0.54, 0.01, 0.47, 0.01, 0.13, 0.09, 0.11, 0.0, 0.01, 0.0, 0.0, 0.0, 0.01, 0.03, 0.01, 0.02, 0.01, 0.02, 0.01, 0.01, 0.01, 0.14, 0.09, 0.18, 0.02, 0.01, 0.01, 0.01, 0.01, 0.09, 0.08, 0.09, 0.01, 0.01, 0.02, 0.0, 0.06, 0.09, 0.03, 0.0, 0.06, 0.03, 0.08], "other_optical_frequencies_cm-1": [106, 129, 131, 139, 141, 155, 157, 173, 177, 180, 186, 189, 203, 204, 222, 226, 240, 240, 247, 257, 260, 265, 283, 285, 355, 361, 363, 373, 381, 404, 441, 455, 467, 479, 509, 510, 523, 532, 546, 552, 568, 578, 603, 607, 719, 731, 919, 919, 1008, 1013, 1030, 1038, 1046, 1057, 1083, 1113, 1119, 1123, 1152, 1205], "highest_polar_longitudinal_frequency_cm-1": 1218}, "structure": {"cell": {"a": 7.586, "b": 7.781, "c": 9.628, "beta": 112.21}, "sites": [["Pb", "2a", 0, 0, 0], ["Fe", "2b", 0.5, 0, 0], ["Fe", "4e", 0.3113, 0.1232, 0.4714], ["P", "4e", 0.1037, 0.0535, 0.7024], ["P", "4e", 0.3885, 0.7043, 0.1939], ["O", "4e", 0.0966, 0.5119, 0.8071], ["O", "4e", 0.1193, 0.1756, 0.5858], ["O", "4e", 0.185, 0.631, 0.1802], ["O", "4e", 0.2261, 0.1126, 0.8632], ["O", "4e", 0.3448, 0.6251, 0.611], ["O", "4e", 0.4714, 0.5777, 0.1146], ["O", "4e", 0.5009, 0.7157, 0.3622]], "relaxed_in": "r²SCAN+U (U = 2.5 eV on Fe)", "starting_structure": "a calculated one from the Materials Project"}, "ground_state": {"method": "r²SCAN+U", "program": "dft", "energy_above_hull_meV_per_atom": 0, "magnetic_order": "antiferromagnetic"}, "notes_on_the_results": {"notes": ["Of the 9.05 that the ions add to the mean permittivity, 1.22 comes from the vibration at 58 cm⁻¹ (kinetic energy 71% Pb, 12% O and 11% Fe), 1.11 from that at 42 cm⁻¹ (90% Pb) and 0.95 from that at 56 cm⁻¹ (76% Pb). The polar vibrations' mean frequency, weighted by what each adds and taken over inverse squares, is 72 cm⁻¹.", "The lowest optical vibration's kinetic energy is 90% Pb, and the highest one's 57% O and 43% P.", "The structure's symmetry forbids piezoelectricity.", "For comparison, the crystal was relaxed again and calculated wholly in PBEsol, with a U of 3.5 eV on Fe. Its volume there is 0.4% smaller. Its gap on the k-mesh is then 3.11 eV. That gives a mean electronic permittivity of 3.50 and a static one of 13.0, with the lowest vibration at 41 cm⁻¹. That relaxation, and any run in PBEsol with phonons or Berry phases, count in this record's times, but not in its values.", "The remaining notes are on the crystal's structure and ground state.", "The ground state's band edges weren't searched for again with spin–orbit coupling, so its gap with that may be too wide."]}, "run_times": {"this_property": ["r²SCAN+U finite-difference Γ-point phonons with their ground state (44 atoms, 3×3×3 k-mesh, spin-polarised): 2.0 h on 16 vCPUs (Intel Xeon).", "r²SCAN+U single point with Berry-phase polarisation, 67 runs (44 atoms, 3×3×3 k-mesh, spin-polarised): 37 s to 3.4 min each on 16 vCPUs, summing to 91 min.", "HSE06 single point (44 atoms, 6 k-points, spin-polarised): 13 min on 16 vCPUs (Intel Xeon).", "HSE06 DFPT permittivity and Born charges with their ground state (44 atoms, 6 k-points, further k-points of its own for the field's response, spin-polarised): 43 min on 32 vCPUs (Intel Xeon).", "PBEsol+U single point, 2 runs (44 atoms, 3×3×3 k-mesh, spin-polarised): 31 s to 1.9 min each on 16 vCPUs (Intel Xeon).", "PBEsol+U search for the lowest filling of the orbitals (44 atoms, 6 k-points, spin-polarised, light settings): 3.6 min on 4 vCPUs (Intel Xeon).", "PBEsol+U relaxation, 2 runs (44 atoms, spin-polarised): 62 s (3×3×3 k-mesh, 8 steps) and 92 s (80 k-points, 2 steps) on 16 vCPUs (Intel Xeon).", "PBEsol+U single point with band energies, 2 runs (44 atoms, 80 k-points, spin-polarised): 2.6 min (bands at 61 k-points) and 3.2 min (bands at 116 k-points) on 16 vCPUs (Intel Xeon).", "PBEsol+U DFPT Γ-point phonons, permittivity and Born charges with their ground state (44 atoms, 3×3×3 k-mesh, 4×4×4 k-mesh for the field's response in a reduced basis, spin-polarised): 6.9 h on 16 vCPUs (Intel Xeon).", "Together these used 197 vCPU-hours."]}}